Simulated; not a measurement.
{"formula": "InAlP2", "space_group": "P-4m2", "property": "a dopant's or impurity's charge states, levels and formation energy", "of": {"defect": "Si on Al's site"}, "series": ["Guests on Al's site in InAlP2 (P-4m2)", "Si on Al's site in different crystals"], "results": {"r²SCAN": {"method": {"name": "r²SCAN supercell at one k-point, searched from several starting structures in PBEsol, corrected for its size, and set against HSE06's band edges, with the energies of the states that are stable or nearly so from a larger supercell of 96 atoms", "program": "VASP 6.6.1 for the supercells and the alignment of the band edges, and our DFT code for the host's permittivities, gap in HSE06 and competing phases, with our own scripts for the search, the relaxations and the size correction", "known_error": "As it's run here, 16 levels of single donors were 0.12 eV from measured ones on average, or 39% of their mean depth. It gave no value for 4 more, which may be the harder ones. The tests of the method as it's run here weren't blind: the calculation, and our rules for which values count, were refined after results on those cases had been seen, though nothing was fitted to them. With earlier builds and no larger supercell, a blind test missed our pass mark on 20 donors, whose depths were 0.15 eV from measured ones on average (75% of the mean depth). Formation energies were checked only for 8 interstitial 3d metals in Si, and were 0.43 eV (16%) from measured ones on average, and mostly too low.", "formation_energies": "They are VASP's, all lowered by 0.01 eV, which is our DFT code's difference from it on single points at a charge of +1, each with its own elements. That is because VASP's PAW files here are lighter."}, "values": {"host_band_gap_in_HSE06_eV": 2.27, "stable_charges": [1, 0], "further_charges_may_be_stable": true, "transition_levels": [{"charges": "+1/0", "above_valence_band_eV": null, "below_conduction_band_eV": null}], "formation_energy_with_fermi_level_at_valence_band_top_eV": {"+1": -0.87, "0": null, "-1": 3.92}, "formation_energy_with_fermi_level_in_mid_gap_eV": 0.27, "growth_for_these_energies": {"favours_the_defect": "most", "chemical_potentials_from_elements_at_0_K_eV": {"Si": -0.25, "Al": -1.38}, "in_equilibrium_with": ["the phases into which the crystal would decompose, in its place", "solid SiP from the Materials Project", "solid AlP from the Materials Project"]}, "unpaired_electrons": {"+1": 0, "0": 1}}, "bader_charges": {"method": "Bader's partition of r²SCAN's density in our DFT code, on VASP's structures and spins, in units of e. They are usually much smaller than formal charges.", "by_the_cell's_charge": {"+1": {"guest": 1.99, "atom_that_it_replaces": 2.2, "nearest_neighbours": [{"element": "P", "count": 4, "mean_charge": -1.42, "in_the_perfect_crystal": -1.59}]}}}, "second_code": {"method": "Our DFT code repeated the stable states in r²SCAN as single points on VASP's structures and spins, with its own PAW files and its own energies of the elements. It then searched each for a lower electronic state, with the spin free and the atoms held. The structures, the band edges, any change in a larger supercell and any hydrogen-like estimate are taken from the first calculation, so those aren't checked. For a localised carrier only the closed shell at its structure was repeated, since its energy is taken from that.", "formation_energy_from_the_elements_in_mid_gap": {"VASP_eV": 1.41, "dft_eV": 1.4, "difference_as_percent": -0.6}, "search_by_charge": {"+1": "It found no state more than 0.05 eV lower."}}}, "HSE06": {"method": {"name": "HSE06 supercell at one k-point, with the atoms relaxed from where r²SCAN left them after a search in PBEsol, and corrected for its size, with r²SCAN's changes of energy in a larger supercell of 96 atoms", "program": "Our DFT code, after the semilocal runs in VASP 6.6.1, with our own scripts for the search, the relaxations and the size correction", "known_error": "As it's run here, 19 levels of single donors were 0.10 eV from measured ones on average, or 32% of their mean depth. It gave no value for 1 more, which may be the harder ones. The tests of the method as it's run here weren't blind: the calculation, and our rules for which values count, were refined after results on those cases had been seen, though nothing was fitted to them. With an earlier build of VASP, no larger supercell and the atoms held, a blind test missed our pass mark on 20 donors, whose depths were 0.13 eV from measured ones on average (59% of the mean depth)."}, "values": {"host_band_gap_eV": 2.27, "stable_charges": [1, 0], "further_charges_may_be_stable": true, "transition_levels": [{"charges": "+1/0", "rests_on": "a hydrogen-like model with r²SCAN's band mass", "above_valence_band_eV": 2.22, "below_conduction_band_eV": 0.05, "kind": "shallow donor"}]}}, "DD-RSH-CAM": {"method": {"name": "DD-RSH-CAM supercell at one k-point, with the atoms relaxed from where r²SCAN left them after a search in PBEsol, and corrected for its size, with r²SCAN's changes of energy in a larger supercell of 96 atoms", "program": "Our DFT code, after the semilocal runs in VASP 6.6.1, with our own scripts for the search, the relaxations and the size correction", "known_error": "As it's run here, 20 levels of single donors were 0.15 eV from measured ones on average, or 50% of their mean depth, and mostly too deep. The tests of the method as it's run here weren't blind: the calculation, and our rules for which values count, were refined after results on those cases had been seen, though nothing was fitted to them. With an earlier build of VASP, no larger supercell and the atoms held, a blind test missed our pass mark on 17 donors, whose depths were 0.19 eV from measured ones on average (79% of the mean depth)."}, "values": {"host_band_gap_eV": 2.38, "stable_charges": [1, 0], "further_charges_may_be_stable": true, "transition_levels": [{"charges": "+1/0", "above_valence_band_eV": 2.32, "below_conduction_band_eV": 0.05}]}}}, "agreement": "The functionals r²SCAN, HSE06 and DD-RSH-CAM agree that this defect can turn positive (a donor level), and that it is stable at a charge of +1 and 0. A level counts here however deep it is, and needn't dope the crystal. Further charges may be stable in each. The one level that can be compared is (+1/0): HSE06 and DD-RSH-CAM put it 98% and 97% of the way up their gaps, and differ by 1% of the gap. In HSE06 it is taken as shallow, with a hydrogen-like model's depth. Levels that aren't settled in r²SCAN are left out of this comparison, and may differ more. These results aren't independent: the hybrids start from r²SCAN's structures and spins, or from each other's, and try no other charge, and r²SCAN takes HSE06's band edges.", "formation_energy_from_the_elements_in_mid_gap": {"about": "The guest comes from its element at 0 K, and any atom that it replaces returns to its own, so no compound limits their chemical potentials. The Fermi level is in the middle of HSE06's gap, and each method has its own lowest charge there. The elements have r²SCAN's structures and magnetic orders in each method, but for weak moments and moves worth under 0.05 eV, and any change that r²SCAN found in a larger supercell is added in each. Unless it's noted otherwise, the r²SCAN and rev-vdW-DF2 values are VASP's, shifted by our DFT code's difference from it on single points in r²SCAN. The HSE06 value comes from the same code and supercells as its levels, with no dispersion forces. The rev-vdW-DF2 value comes from single points in VASP on r²SCAN's structures and spins, at each charge within 0.5 eV of the lowest in r²SCAN. HSE06's and rev-vdW-DF2's formation energies haven't been checked against measurements.", "r²SCAN": {"program": "VASP, shifted towards our DFT code", "charge": 1, "energy_eV": 1.4}, "HSE06": {"program": "our DFT code", "charge": 1, "energy_eV": 1.4, "by_charge_with_fermi_level_at_valence_band_top_eV": {"+1": 0.27}}, "rev-vdW-DF2": {"program": "VASP, shifted towards our DFT code", "charge": 1, "energy_eV": 1.33}, "agreement": {"on_the_sign": "they agree", "spread_eV": 0.07, "spread_as_percent_of_the_mean_size": 5}}, "explaining_quantities": {"about": "These are for the first supercell, and the charges that came out stable, except those whose energy is only an estimate. Each functional relaxes from the last one's structure, and stops once it's predicted to gain under 8 meV more (16 in r²SCAN, after its first step), so distances may be a few hundredths of an Å off its own minimum, or still the last one's. One k-point can split bonds that should be equal, by as much as 6% for a soft centre in a narrow gap, and so a splitting of that size doesn't show a real distortion. A guest's move off its site may be false too. Orbitals are Kohn–Sham ones at the supercell's one k-point, which misses the band edges, and count from that functional's own valence-band top with no correction for the cell's charge, so they aren't transition levels. The nearest atoms needn't all be bonded.", "host_band_edges_on_r²SCAN's_structure_with_the_mean_potentials_aligned": {"r²SCAN": {"valence_band_top_eV": 0.0, "conduction_band_bottom_eV": 1.92}, "HSE06": {"valence_band_top_eV": -0.27, "conduction_band_bottom_eV": 2.0}}, "host_static_permittivity_in_r²SCAN_principal_values": [10.9, 10.9, 11.0], "r²SCAN": {"moments_and_shares": "within VASP's atomic spheres", "nearest_atoms_of_the_replaced_atom_Å": {"P": [2.39, 2.39, 2.39, 2.39]}, "by_charge": {"+1": {"no_atom_moved_in_this_functional": true, "nearest_atoms_Å": {"P": [2.3, 2.3, 2.3, 2.3]}, "guest_off_its_site_Å": 0.0, "largest_move_of_a_host_atom_Å": 0.09, "the_cell's_moment_μB": 0, "highest_filled_orbital": {"eV": -0.43, "percent_on_the_guest": 0}, "lowest_empty_orbital": {"eV": 2.0, "percent_on_the_guest": 9}}, "0": {"is_settled": false, "nearest_atoms_Å": {"P": [2.35, 2.35, 2.38, 2.38]}, "guest_off_its_site_Å": 0.18, "largest_move_of_a_host_atom_Å": 0.15, "percent_of_the_trapped_carrier_on_the_guest": 29}}}, "HSE06": {"moments_and_shares": "Hirshfeld's and Voronoi's, in our DFT code", "nearest_atoms_of_the_replaced_atom_Å": {"P": [2.39, 2.39, 2.39, 2.39]}, "by_charge": {"+1": {"no_atom_moved_in_this_functional": true, "nearest_atoms_Å": {"P": [2.3, 2.3, 2.3, 2.3]}, "guest_off_its_site_Å": 0.0, "largest_move_of_a_host_atom_Å": 0.09, "the_cell's_moment_μB": 0, "highest_filled_orbital": {"eV": -0.46, "percent_on_the_guest": 0}, "lowest_empty_orbital": {"eV": 2.4, "percent_on_the_guest": 7}}}}, "DD-RSH-CAM": {"moments_and_shares": "Hirshfeld's and Voronoi's, in our DFT code", "nearest_atoms_of_the_replaced_atom_Å": {"P": [2.39, 2.39, 2.39, 2.39]}, "by_charge": {"+1": {"no_atom_moved_in_this_functional": true, "nearest_atoms_Å": {"P": [2.3, 2.3, 2.3, 2.3]}, "guest_off_its_site_Å": 0.0, "largest_move_of_a_host_atom_Å": 0.09, "the_cell's_moment_μB": 0, "highest_filled_orbital": {"eV": -0.46, "percent_on_the_guest": 0}, "lowest_empty_orbital": {"eV": 2.52, "percent_on_the_guest": 7}}, "0": {"nearest_atoms_Å": {"P": [2.31, 2.31, 2.33, 2.33]}, "guest_off_its_site_Å": 0.08, "largest_move_of_a_host_atom_Å": 0.12, "the_cell's_moment_μB": 1, "moment_on_the_guest_μB": 0.15, "highest_filled_orbital": {"eV": 1.91, "percent_on_the_guest": 15}, "lowest_empty_orbital": {"eV": 2.59, "percent_on_the_guest": 5}}}}}, "structure": {"host": {"relaxed_in": "r²SCAN", "relaxed_by": "our DFT code", "cell": {"a": 4.016, "c": 5.694}, "sites": [["In", "1a", 0, 0, 0], ["Al", "1c", 0.5, 0.5, 0.5], ["P", "2g", 0, 0.5, 0.2724]], "starting_structure": "a calculated one, made by putting other elements into a structure from the Materials Project or the Crystallography Open Database and relaxing it with the learned potential PET-OMat"}, "defect_in_r²SCAN": {"supercell_vectors_Å": [[-4.016, -8.033, -5.694], [4.016, -8.033, 5.694], [-8.033, 4.016, 5.694]], "the_16_nearest_atoms_from_the_guest_by_charge_Å": {"+1": [["P", 1.92, 0.0, -1.26], ["P", 0.0, -1.93, 1.26], ["P", -1.93, 0.0, -1.26], ["P", 0.01, 1.93, 1.26], ["Al", -3.99, 0.01, 0.04], ["Al", 4.0, -0.01, 0.03], ["Al", -0.01, -4.01, -0.03], ["Al", 0.01, 4.01, -0.03], ["In", -1.97, -2.02, -2.85], ["In", 2.02, -1.98, 2.85], ["In", 1.99, -2.02, -2.85], ["In", -2.02, -1.98, 2.85], ["In", -1.98, 2.03, -2.85], ["In", -2.02, 1.98, 2.85], ["In", 2.03, 1.97, 2.85], ["In", 1.99, 2.03, -2.84]], "0, not settled": [["P", -1.9, 0.0, -1.38], ["P", 1.89, 0.0, -1.4], ["P", -0.02, -2.14, 1.04], ["P", -0.01, 2.14, 1.04], ["In", 1.97, -2.02, 2.63], ["In", 1.97, 2.02, 2.64], ["In", -1.98, -2.02, 2.64], ["In", -1.98, 2.03, 2.65], ["Al", 3.98, 0.0, -0.16], ["Al", -3.98, 0.01, -0.13], ["In", -1.98, -2.0, -2.98], ["In", -1.97, 2.0, -2.99], ["In", 1.97, -2.01, -2.99], ["In", 1.97, 2.01, -2.98], ["Al", -0.01, -4.13, -0.17], ["Al", 0.0, 4.13, -0.17]]}}}, "notes": {"on all the methods": ["Charges from +1 to −1 were calculated, in a supercell of 48 atoms whose images lie 10.6 Å apart. There, at one mean-value k-point, away from Γ, VASP relaxed 22 defect structures with PBEsol, and then, with r²SCAN, the best at each charge that the defect held. A relaxation stops, often at its first step in the second functional, once it is predicted to gain under 4 meV more in the first or 8 meV in the second (16 after its first step), and that gain is counted. One that runs out of steps may have up to 50 meV left. The size correction (after Kumagai and Oba) uses a static permittivity of 10.9 to 11.0 by axis. Of the structures in PBEsol, 12 began from random distortions, at charges of +1, 0 and −1. Where PBEsol left other forms near the best there, the lowest few were relaxed in r²SCAN too. That stage found no clearly lower state that is counted.", "Only the nearest neighbours are listed, so longer bonds may be left out.", "Every value leaves out spin–orbit coupling, which in r²SCAN narrows the host's gap by 0.05 eV (3%).", "The host was relaxed with its symmetry kept. On a coarser k-mesh that both codes took, VASP's gap with the supercell's PAW files differs from our DFT code's in HSE06 by +0.003 eV (+0.1%), and in DD-RSH-CAM by +0.011 eV (+0.5%).", "DD-RSH-CAM's share of exact exchange comes from the electronic permittivity in r²SCAN, and wasn't made self-consistent. Fitted to the screening in the random-phase approximation on r²SCAN's bands, its inverse range is 1.22 Å⁻¹.", "The search can still miss a lower structure. In 91 settled defects of a random sample, twelve further random starting structures at each charge that they held lowered the least energy at some Fermi level by over 0.1 eV in 11, in r²SCAN's first supercell. The median of those falls was 0.4 eV (17% of the gap), and the largest 1.9 eV. Counting unstable charges too, 27 of 424 states fell by over 0.1 eV. This record's values include no such further random structures.", "To scale any error here, 0.1 eV is 4.4% of this crystal's gap in HSE06. The tests and other runs of ours that the methods' notes cite mostly used earlier builds of the programs."], "on r²SCAN": ["Aligned by the mean electrostatic potential, HSE06's valence-band top lies 0.27 eV below r²SCAN's, and its conduction-band bottom 0.08 eV above r²SCAN's, whose gap is 1.92 eV with the supercell's settings. Unless it is said below, a deep level stays put while those edges move, so its depth changes by that edge's shift.", "With r²SCAN, VASP also relaxed the states that are stable or nearly so in a larger supercell, of 96 atoms whose images lie 13.9 Å apart, and corrected them likewise. That changed their energies by −0.01 eV at +1, +0.16 eV at 0 and +0.18 eV at 0 with the electron trapped. The results include those changes, while the structures are the first cell's. Any other charge takes the change of the nearest one that was repeated without a trapped carrier. Counting from the valence-band top, the first cell alone gave (+1/0) at 2.00 eV. Not all of that is settled. A still larger cell might move (+1/0) by up to as much again, either way.", "It isn't known whether the defect can turn negative.", "At a charge of +1, it has 4 P at 2.30 Å, where Al had 4 P at 2.39 Å. At a charge of 0 the defect has the localised electron. 29% of its orbital is on one Si, with 30% in all on two P nearby. The Si's 4 bonds to P, of 2.30 Å, lengthen by between 0.05 and 0.08 Å.", "These energies put the crystal 14 meV per atom above its competing phases of other formulas, which is within the functional's error, so it is taken as level with them, which narrows the chemical potentials' range or fixes them.", "These further numbers aren't settled. The distortion that traps the electron costs 0.62 eV, so that its light would peak at 1.56 eV.", "At a charge of 0 the electron is loosely trapped. In our tests such ones came out up to 1.1 eV deeper than in HSE06, so that charge's energy and levels aren't settled.", "These numbers aren't settled, and are only for information. With the Fermi level at the valence-band top, the formation energy came out at 1.32 eV at a charge of 0. A localised carrier's energy is from an orbital of the distorted cell without it, and moves with its band edge from r²SCAN to HSE06. Counted from the valence-band top, the runs put the level (+1/0) at 2.19 eV.", "With the Fermi level less than 0.87 eV above the valence-band top its energy is below zero, so it would form until it had pushed the Fermi level back.", "At a charge of −1, where it isn't stable, the last carriers may be the band's own, which only so small a cell holds near the defect.", "The chemical potentials rest on energies at 0 K in r²SCAN, by our DFT code, of the elements, the host and any competing phases, each relaxed within its symmetry and searched for lower magnetic states in small cells. Those phases were picked from lists of known and predicted crystals by earlier calculations and learned potentials' estimates, so one may have been missed. Unmeasured cells that seem to be only the host with a little of the guest weren't counted.", "The formation energy depends only on the difference between the two chemical potentials, and other pairs may give the same."], "on HSE06": ["Our DFT code then relaxed the perfect cell and five of the defect's structures in HSE06, on the same lattice. The perfect cell's atoms hardly moved. The valence-band top and the gap of 2.27 eV are HSE06's by our DFT code for the crystal's own cell, whose atoms were relaxed likewise, but on a k-mesh and with its symmetry kept. That hardly changed the gap.", "At each structure's end our DFT code searched for a lower electronic state, with the net spin free. The atoms were held in that search, so it can miss a state that is lower only once they have moved. For the states that count it found none more than 0.03 eV lower.", "With r²SCAN, VASP also relaxed the states that are stable or nearly so in a larger supercell, of 96 atoms whose images lie 13.9 Å apart, and corrected them likewise. That changed their energies by −0.01 eV at +1 and +0.18 eV at 0. HSE06 wasn't run in that cell, and its energies at those charges are given the same changes. A still larger cell might move a level by up to as much again, either way. Any other charge takes the change of the nearest one that was repeated without a trapped carrier. Where its own electron is spread and not trapped, that state takes the change of the one without it.", "As the Fermi level rises through the gap, the defect's charge goes from +1 to 0. (+1/0) is shallow: no deeper state of its electron was found, and a hydrogen-like model with a calculated band mass of 0.42 free-electron masses binds it by roughly 0.047 eV. No negative state was found to be stable in the gap (but no starting structure put a second electron into the first one's distortion).", "Counting from the valence-band top, the study from r²SCAN's energies, in the same gap, has (+1/0) at 2.19 eV. That study's energy at a charge of 0 isn't plain r²SCAN's, whose self-interaction tends to spread a carrier. The trapped electron's energy is taken from its orbital, as calculated in the same structure without that carrier. Not all of that study's levels are settled.", "At a charge of +1, it has 4 P at 2.30 Å, where Al had 4 P at 2.39 Å.", "The defect's own relaxation in HSE06 gained 0.00 eV at +1, 0.08 eV at 0 and 0.01 eV at −1.", "A shallow level's depth isn't the hybrid's own, since the model takes the mass and permittivity that the study in r²SCAN used."], "on DD-RSH-CAM": ["Our DFT code then relaxed the perfect cell and five of the defect's structures in DD-RSH-CAM, on the same lattice. The perfect cell's atoms moved by up to 0.01 Å, which gained 0.00 eV, and the defect's structures were given the same moves beforehand. The valence-band top and the gap of 2.38 eV are DD-RSH-CAM's by our DFT code for the crystal's own cell, whose atoms were relaxed likewise, but on a k-mesh and with its symmetry kept. That hardly changed the gap. DD-RSH-CAM's share of exact exchange falls from 100% at short range to 12% at long range, which is the inverse of the crystal's electronic permittivity, and is half way between at 0.4 Å.", "At each structure's end our DFT code searched for a lower electronic state, with the net spin free. The atoms were held in that search, so it can miss a state that is lower only once they have moved. For the states that count it found none more than 0.03 eV lower.", "With r²SCAN, VASP also relaxed the states that are stable or nearly so in a larger supercell, of 96 atoms whose images lie 13.9 Å apart, and corrected them likewise. That changed their energies by −0.01 eV at +1 and +0.18 eV at 0. DD-RSH-CAM wasn't run in that cell, and its energies at those charges are given the same changes. A still larger cell might move a level by up to as much again, either way. Any other charge takes the change of the nearest one that was repeated without a trapped carrier. Where its own electron is spread and not trapped, that state takes the change of the one without it.", "As the Fermi level rises through the gap, the defect's charge goes from +1 to 0. (+1/0) lies 2.32 eV above the valence-band top and 0.05 eV below the conduction-band bottom. No negative state was found to be stable in the gap (but no starting structure put a second electron into the first one's distortion).", "Counting from the valence-band top, the study from r²SCAN's energies, in HSE06's gap of 2.3 eV, has (+1/0) at 2.19 eV. That puts (+1/0) 0.08 eV below HSE06's conduction-band bottom. That study's energy at a charge of 0 isn't plain r²SCAN's, whose self-interaction tends to spread a carrier. The trapped electron's energy is taken from its orbital, as calculated in the same structure without that carrier. Not all of that study's levels are settled.", "At a charge of +1, it has 4 P at 2.30 Å, where Al had 4 P at 2.39 Å. At a charge of 0, with one unpaired electron and 51% of the atoms' spin on one Si, two P and two Al, it has 4 P at 2.32 Å, where Al had 4 P at 2.39 Å.", "The defect's own relaxation in DD-RSH-CAM gained 0.00 eV at +1, 0.09 eV at 0 and 0.00 eV at −1.", "These further numbers aren't settled. Another state at a charge of 0 isn't counted, since a carrier has a wide orbital, which in so small a cell gains too much by exchange with itself. If it is counted, then by DD-RSH-CAM's own states, at +1, 0 and −1, (+1/0) lies 0.24 eV below the conduction-band bottom. The energy of so spread an electron depends on the cell. At its one k-point, the perfect crystal's lowest empty level lies 0.29 eV above the conduction-band bottom, and the electron gains up to 0.21 eV by exchange with itself."]}, "run_times": ["HSE06 single point, with a search for lower states, in our DFT code (48 atoms): 66 s on 8 vCPUs (AMD EPYC).", "HSE06 relaxation, with a search for lower states, in our DFT code, 6 runs (48 atoms): 31 to 655 s each on 8 vCPUs (AMD EPYC, Intel Xeon).", "HSE06 band edges of the host in our DFT code (4 atoms): 3 s on 16 vCPUs (AMD EPYC).", "HSE06 relaxation of the host's own cell in our DFT code (4 atoms): 10 s on 8 vCPUs (Intel Xeon).", "HSE06 band edges of the host in our DFT code (4 atoms): 5 s on 8 vCPUs (AMD EPYC).", "DD-RSH-CAM single point, with a search for lower states, in our DFT code (48 atoms): 85 s on 8 vCPUs (AMD EPYC).", "DD-RSH-CAM relaxation, with a search for lower states, in our DFT code, 6 runs (48 atoms): 56 to 425 s each on 8 vCPUs (AMD EPYC, Intel Xeon).", "DD-RSH-CAM band edges of the host in our DFT code (4 atoms): 5 s on 16 vCPUs (AMD EPYC).", "DD-RSH-CAM relaxation of the host's own cell in our DFT code (4 atoms): 28 s on 8 vCPUs (Intel Xeon).", "DD-RSH-CAM band edges of the host in our DFT code (4 atoms): 12 s on 8 vCPUs (Intel Xeon).", "HSE06 single point of a reference in our DFT code, 2 runs (1 to 2 atoms): 7 to 11 s each on 8 vCPUs (AMD EPYC).", "r²SCAN single point, with a search for lower states, in our DFT code, 3 runs (48 atoms): 32 to 77 s each on 8 vCPUs (AMD EPYC, Intel Xeon).", "r²SCAN single point of a reference in our DFT code, 2 runs (1 to 2 atoms): 2 to 7 s each on 8 vCPUs (AMD EPYC, Intel Xeon)."]}